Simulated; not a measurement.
{"formula": "V4GaC3", "space_group": "P6_3/mmc", "property": "relaxed structure and formation energy", "method": {"name": "r²SCAN", "program": "dft", "known_error": "On alloys and other crystals with few anions or none in our tests, it missed measured formation enthalpies by 0.05 eV per atom and volumes by 1.5% on average. Its competing phases and elements may have used any of our builds. Put on one zero, their energies agreed within 0.13 meV per atom in nine of ten, but about one magnetic run in fifty ended in another state."}, "notes": ["A learned potential took the relaxation's first steps, and DFT finished it. No distortion of lower symmetry was looked for, except any that an order of spins or orbitals brings, so the crystal may be unstable against one.", "The hull is built from a list of measured and predicted phases of these elements, in the same method. Most of those were relaxed by a learned potential and then loosely by DFT, which in a few left the potential's cell as it was.", "In our tests the cohesive energies of 22 transition metals missed by 0.4 eV per atom on average, and a compound carries its elements' errors in proportion.", "The states at the Fermi level are averaged over about 0.1 eV.", "A label such as V1 counts that element's sites, in the structure's order.", "The formation energy is relative to bcc V, α-Ga and graphite.", "Our list of phases has no other structure of this formula, so none was compared."], "values": {"formation_energy_eV_per_atom": -0.605, "energy_above_hull_meV_per_atom": 0, "cohesive_energy_eV_per_atom": 6.15, "band_gap_eV": 0.0, "states_at_fermi_level_per_eV_per_atom": 0.36, "unenhanced_sommerfeld_coefficient_mJ_per_K2_per_mol_of_atoms": 0.85, "density_g_per_cm3": 6.22, "volume_Å3_per_atom": 10.33, "magnetic_order": "none", "dimensions_of_bonding": 3, "is_polar": false, "nearest_neighbours_Å": {"V–C": 1.99, "V–Ga": 2.7}, "neighbours": {"V1": "3 C at 1.99 Å, 3 Ga at 2.70 Å and 9 V (3 at 2.82 and 6 at 2.92 Å)", "V2": "6 C (3 at 2.07 and 3 at 2.09 Å) and 12 V (3 at 2.82, 6 at 2.92 and 3 at 2.99 Å) [VC₆ octahedron]", "Ga": "6 V at 2.70 Å and 6 Ga at 2.92 Å [anticuboctahedron]", "C1": "6 V at 2.09 Å", "C2": "6 V (3 at 1.99 and 3 at 2.07 Å)"}, "lowest_mixture_of_other_formulas": [{"formula": "V3GaC2", "space_group": "P6_3/mmc", "share_of_atoms": 0.5, "formation_energy_eV_per_atom": -0.602, "structure_is_from": "OQMD"}, {"formula": "V6C5", "space_group": "P3_112", "share_of_atoms": 0.458, "formation_energy_eV_per_atom": -0.662, "structure_is_from": "the Materials Project"}, {"formula": "Ga", "share_of_atoms": 0.042}], "energy_above_that_mixture_meV_per_atom": 0}, "structure": {"cell": {"a": 2.916, "c": 22.451}, "sites": [["V", "4e", 0, 0, 0.1557], ["V", "4f", "1/3", "2/3", 0.0549], ["Ga", "2c", "1/3", "2/3", 0.25], ["C", "2a", 0, 0, 0], ["C", "4f", "1/3", "2/3", 0.6088]], "relaxed_in": "r²SCAN", "before_relaxation": {"source": "a calculated one, made by putting other elements into a structure from the Materials Project or the Crystallography Open Database and relaxing it with the learned potential PET-OMat", "space_group": "P6_3/mmc", "cell": {"a": 2.943, "c": 22.444}, "sites": [["V", "4e", 0, 0, 0.1553], ["V", "4f", "1/3", "2/3", 0.0544], ["Ga", "2c", "1/3", "2/3", 0.25], ["C", "2a", 0, 0, 0], ["C", "4f", "1/3", "2/3", 0.6089]]}}, "notes_on_the_results": {"notes": ["Through its 3 C, V1 shares edges with 3 V, and corners with 9 V (V–C–V 95 to 176°). Through its 6 C, V2 shares edges with 12 V, and corners with 6 V (V–C–V 176 to 180°). That count leaves out Ga.", "The relaxed crystal is itself among the listed phases, one built by analogy.", "No lower state came from starting with parallel or opposed spins."]}, "run_times": {"relaxation_and_ground_state": ["The learned potential PET-OMat, first guess at the structure, which DFT may not use (16 atoms): 8 s on 4 vCPUs (Intel Xeon).", "r²SCAN single point, 10 runs: from 12 s (16 atoms, 288 k-points, spin-polarised, light settings) to 86 s (32 atoms, 144 k-points, spin-polarised, light settings) on 4 vCPUs, summing to 4.5 min.", "r²SCAN relaxation (16 atoms, 338 k-points, 5 steps): 17 s on 4 vCPUs (AMD EPYC 9R45).", "r²SCAN single point with band energies (16 atoms, 392 k-points, bands at 122 k-points): 68 s on 4 vCPUs (AMD EPYC 7R43).", "Together these used 24 vCPU-minutes."]}}